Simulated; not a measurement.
{"formula": "Tl4SeS2", "space_group": "Cmcm", "property": "orbital make-up of the electronic states", "method": {"name": "r²SCAN+rVV10, with Löwdin's projections of the states", "program": "our DFT code", "known_error": "In our tests on 61 crystals, our DFT code and VASP agreed within 0.05 eV on a centre and 1 point on a share nine times in ten, but another choice of orbitals often changes a share by 10 to 60% of itself, and typically moves a centre by 0.1 eV, or by 0.3 for an early metal's d and 0.7 for a metal's p."}, "notes": ["Our DFT code projects the states on free atoms' orbitals, made orthogonal by Löwdin's method, and our own script averages over energy, so counts and shares are approximate.", "A shell's centre is the mean energy of the middle 80% of its filled states, over all its element's atoms, and its marks are the means around their 10% and 90% points. Its count includes its share of the bonds, so a formally empty shell has one too.", "Energies are from the Fermi level, and states are counted down to −17 eV. A shell may have gaps between its marks, so its centre is a mean and needn't be a level. Weight in a distant band can pull a mark far out, and the centre too.", "Densities of states are of both spins, and are converged to about 5%, except beside narrow peaks and in dips. Those at the Fermi level are averaged over about 0.1 eV, so beside a steep edge they take in its tail.", "The rest of the states lies in shells that aren't named, such as most elements' outer s, or in no orbital, as between the atoms.", "These states are calculated without spin–orbit coupling, which would split Se 4p and Tl 6p."], "caution": "The crystal's structure or ground state is in some doubt; see the notes after the results.", "structure": {"cell": {"a": 4.288, "b": 14.472, "c": 13.226}, "sites": [["Tl", "4a", 0, 0, 0], ["Tl", "4c", 0, 0.4455, 0.25], ["Tl", "8f", 0, 0.2839, 0.6231], ["Se", "4c", 0, 0.0602, 0.25], ["S", "8f", 0, 0.3533, 0.0848]], "relaxed_in": "r²SCAN+rVV10", "starting_structure": "a calculated one from the Alexandria database"}, "values": {"filled_shells": {"Tl 6s": {"electrons_per_atom": 1.7, "centre_eV": -5.26, "lower_mark_eV": -7.7, "upper_mark_eV": -1.3}, "Tl 6p": {"electrons_per_atom": 1.1, "centre_eV": null, "lower_mark_eV": null, "upper_mark_eV": -1.6}, "Se 4p": {"electrons_per_atom": 4.4, "centre_eV": -2.71, "lower_mark_eV": -5.9, "upper_mark_eV": -1.2}, "S 3p": {"electrons_per_atom": 4.6, "centre_eV": -2.72, "lower_mark_eV": -6.1, "upper_mark_eV": -1.1}}, "states_at_the_fermi_level_per_eV_per_atom": 0.023, "mean_states_per_eV_per_atom_in_ranges_from_the_fermi_level": {"−1.5 to 0 eV": 0.35, "−0.3 to 0 eV": 0.067, "0 to 0.3 eV": 0.056, "0 to 1.5 eV": 0.21}, "shares_at_the_fermi_level_percent": {"Tl 6s": 30, "S 3p": 27, "Se 4p": 24, "Tl 6p": 14, "the rest": 4}, "states_at_the_fermi_level_per_eV_per_atom_of_its_element": {"Tl 6s": 0.012, "Tl 6p": 0.006, "Se 4p": 0.039, "S 3p": 0.022}}, "ground_state": {"method": "r²SCAN+rVV10", "program": "our DFT code", "energy_above_hull_meV_per_atom": 19, "magnetic_order": "none"}, "notes_on_the_results": {"notes": ["Part of Tl 6p lies far down, among the s bands, which pull its lower mark down to −13.3 eV, and can pull its centre too, which comes out at −4.93 eV, so neither is given as a value.", "Within 1.5 eV of the Fermi level the density of states, per eV and atom and averaged over about 0.1 eV, is highest (0.72) at −1.20 eV. Within 1.5 eV of the Fermi level it is lowest (0.020) at +0.05 eV.", "The remaining notes are on the crystal's structure and ground state.", "The ground state's bands, in r²SCAN+rVV10, touch or overlap only slightly, and that functional can close a real gap."]}, "run_times": {"this_property": ["Our DFT code, r²SCAN+rVV10 single point with density of states (14 atoms, 243 k-points, 1,280-point k-mesh for the density of states): 97 s on 16 vCPUs (Intel Xeon)."]}}